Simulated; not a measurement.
{"material": "LaRhGe2", "space_group": "Cmcm (63)", "method": "Plane-wave PAW DFT in our DFT code, on a perfect, fully ordered crystal, which may really be disordered, or stable only at another pressure or temperature. The main method, r²SCAN, relaxed it at 0 K within its space group, and searched its primitive cell for a lower electronic or magnetic state. Its Fermi surface is in r²SCAN, PBEsol, LAK (the meta-GGA of Lebeda, Aschebrock and Kümmel), HSE06 and r²SCAN with spin–orbit coupling, all from that structure and any moments, with no further search. Spin–orbit coupling is left out unless it's named. The interpolated bands were cut into sheets at a row of energies, for a thermal mean at 295 K, and Chambers's formula was summed over the electrons' semiclassical orbits on them, without magnetic breakdown. Except in any section on phonons, the scattering isn't calculated. Every state is assumed to have either the same mean free path λ or the same relaxation time, whose size then cancels from the weak-field Hall coefficient. In PBEsol, LAK and r²SCAN with spin–orbit coupling the sheets are the program's coarser ones, since the run with the usual ones failed. The Hall tensors for assumed scattering in PBEsol, LAK and r²SCAN with spin–orbit coupling, at 295 K, and any bands' parts of them, come instead from further runs, in which our own code summed the weak-field limit of Chambers's formula over the sheets' triangles, with no orbits. Those sheets were cut at the usual accuracy, though in PBEsol, LAK and r²SCAN with spin–orbit coupling without the program's optional refinement.", "definitions": "The Hall tensor R is that of E = (R B) × J, and is negative for electrons. Its mean is a third of its trace. The Hall density is 1/|eR|, from that mean, and counts the carriers only for a single round pocket. ρλ is the resistivity times an equal path, and its mean is that of the mean conductivity. The Hall mobility is the size of the mean R over the mean resistivity, so in an anisotropic metal it mixes directions. It's left out where the anisotropy is extreme, or puts it above the mobility for every choice of axes. The ballistic conductance is per area of the named plane. x lies along a, y in the plane of a and b, and z at right angles to both.", "tests": "Our tests, as shares of a Hall tensor's largest component (or of 0.5e-10 m³/C, if that is more), for assumed scattering: in the main method, finer meshes and sheets moved about 4,000 metals' tensors at 0 K by a median 0.3%, about one in 100 by over 10%, and the worst by 56%. Our own sum over the triangles stands in for the orbits where the usual sheets failed, where ρλ differs over tenfold between directions, or where the tensors at 0 and 295 K lie very far apart. In PBEsol, VASP with BoltzTraP2 repeated 131 cells of up to 8 atoms within a median 2.5% for equal paths and 5% for equal times, though a tenth were over about 20% off, and the worst 73%. The finer settings moved the mean transverse magnetoresistance at 100 T nm by a median 0.3% of itself and up to 20%, where it's over 0.001%. HSE06's k-mesh is twice as coarse as the others', and neither it nor the phonons' meshes were tested.", "lab_check": "Our Hall coefficients missed their lab check, which was fixed beforehand for equal paths. In 15 nonmagnetic compounds at room temperature, two of them silicides and none an aluminide, the main method's differed from the measured ones by a median 59%, with one sign wrong, and 5 of 14 elements' signs were wrong too. For equal times the compounds' differed by 57%, with no sign wrong. With the phonons' own scattering they differed by 39%, with no sign wrong, in the 14 that gave a value. Most of the measurements are of films or were read off figures, and three doubtful ones were left out. Other studies of three of our worst misses, which we looked for only afterwards, differ from those used by up to tenfold and lie nearer to ours, so these figures may overstate our errors up to twofold.", "series": ["Crystals in Cmcm with 2+2 Ge, 2 La and 2 X in the primitive cell: Hall coefficients"], "doubts": ["Some of these results are doubtful; see the notes after them."], "with_the_phonons'_scattering": "Its phonons weren't calculated, so its stability is unchecked too.", "Hall_coefficient_at_295_K_for_assumed_scattering_1e-10_m3_C": {"r²SCAN": {"equal_mean_free_paths": {"field along a": 4.24, "field along b": -0.281, "field along c": 1.55, "mean": 1.84}, "equal_relaxation_times": {"field along a": 4.17, "field along b": 0.148, "field along c": 2.01, "mean": 2.11}}, "PBEsol": {"equal_mean_free_paths": {"field along a": 4.08, "field along b": -0.531, "field along c": 2.21, "mean": 1.92}, "equal_relaxation_times": {"field along a": 4.09, "field along b": -0.022, "field along c": 1.88, "mean": 1.98}}, "LAK": {"equal_mean_free_paths": {"field along a": 4.13, "field along b": -0.107, "field along c": 1.73, "mean": 1.92}, "equal_relaxation_times": {"field along a": 4.1, "field along b": 0.273, "field along c": 1.91, "mean": 2.1}}, "HSE06": {"equal_mean_free_paths": {"field along a": 4.04, "field along b": -0.088, "field along c": 1.69, "mean": 1.88}, "equal_relaxation_times": {"field along a": 3.9, "field along b": 0.271, "field along c": 1.37, "mean": 1.85}}, "r²SCAN with spin–orbit coupling": {"equal_mean_free_paths": {"field along a": 4.08, "field along b": -0.213, "field along c": 1.6, "mean": 1.82}, "equal_relaxation_times": {"field along a": 3.9, "field along b": 0.155, "field along c": 1.88, "mean": 1.98}}}, "its_mean_for_equal_paths": {"sign": "All 5 methods with a value have it positive, though they share that assumption.", "range_across_methods_1e-10_m3_C": 0.1, "as_percent_of_their_mean_size": 5.3}, "from_that_mean": {"r²SCAN": {"sign": "as of holes", "Hall_density_1e22_per_cm3": 3.4, "Hall_density_per_atom": 0.703, "Hall_mobility_for_each_nm_of_path_cm2_V_s": 1.24}, "PBEsol": {"sign": "as of holes", "Hall_density_1e22_per_cm3": 3.25, "Hall_density_per_atom": 0.672, "Hall_mobility_for_each_nm_of_path_cm2_V_s": 1.31}, "LAK": {"sign": "as of holes", "Hall_density_1e22_per_cm3": 3.26, "Hall_density_per_atom": 0.674, "Hall_mobility_for_each_nm_of_path_cm2_V_s": 1.28}, "HSE06": {"sign": "as of holes", "Hall_density_1e22_per_cm3": 3.32, "Hall_density_per_atom": 0.687, "Hall_mobility_for_each_nm_of_path_cm2_V_s": 1.26}, "r²SCAN with spin–orbit coupling": {"sign": "as of holes", "Hall_density_1e22_per_cm3": 3.42, "Hall_density_per_atom": 0.709, "Hall_mobility_for_each_nm_of_path_cm2_V_s": 1.21}}, "by_band_in_r²SCAN_for_equal_paths": {"about": "The bands near the Fermi level, upwards in energy, but for those with next to no part. Two that a screw axis sticks together on a face of the zone count as one.", "bands": [{"percent_of_the_conductivity": 0.1, "part_of_the_mean_Hall_coefficient_1e-10_m3_C": 0.111}, {"percent_of_the_conductivity": 57.9, "part_of_the_mean_Hall_coefficient_1e-10_m3_C": 2.84}, {"percent_of_the_conductivity": 42.1, "part_of_the_mean_Hall_coefficient_1e-10_m3_C": -1.11}]}, "magnetoresistance": {"about": "The rise of the resistivity in a field, in % and to no finer than 0.001, for equal paths. It depends only on the field times the path. A mean is over fields and currents along x, y and z. These values have no lab check.", "transverse_mean": {"r²SCAN": {"100 T nm": 2.2, "1000 T nm": 46.0}, "PBEsol": {"100 T nm": 2.2, "1000 T nm": 47.0}, "LAK": {"100 T nm": 2.1, "1000 T nm": 45.0}, "HSE06": {"100 T nm": 2.0, "1000 T nm": 43.0}, "r²SCAN with spin–orbit coupling": {"100 T nm": 2.1, "1000 T nm": 46.0}}, "longitudinal_mean": {"r²SCAN": {"100 T nm": 0.93, "1000 T nm": 21.0}, "PBEsol": {"100 T nm": 0.95, "1000 T nm": 21.0}, "LAK": {"100 T nm": 0.91, "1000 T nm": 21.0}, "HSE06": {"100 T nm": 0.85, "1000 T nm": 20.0}, "r²SCAN with spin–orbit coupling": {"100 T nm": 0.82, "1000 T nm": 20.0}}, "in_r²SCAN_at_100_T_nm": {"field along x": {"current along x": 0.57, "current along y": 4.5, "current along z": 0.56}, "field along y": {"current along x": 1.8, "current along y": 2.0, "current along z": 1.0}, "field along z": {"current along x": 1.4, "current along y": 4.2, "current along z": 0.22}}}, "Fermi_surface": {"r²SCAN": {"rho_lambda_1e-16_ohm_m2": {"along a": 12.4, "along b": 43.3, "along c": 10.2, "mean": 14.9}, "mean_speed_1e5_m_s": 6.44, "ballistic_conductance_1e15_S_m2": {"(001)": 0.64, "(100)": 0.561, "(010)": 0.26, "(110)": 0.549, "(101)": 0.596, "(011)": 0.626, "(111)": 0.589}}, "PBEsol": {"rho_lambda_1e-16_ohm_m2": {"along a": 12.2, "along b": 41.8, "along c": 10.1, "mean": 14.6}, "mean_speed_1e5_m_s": 5.93, "ballistic_conductance_1e15_S_m2": {"(001)": 0.648, "(100)": 0.57, "(010)": 0.266, "(110)": 0.558, "(101)": 0.606, "(011)": 0.634, "(111)": 0.598}}, "LAK": {"rho_lambda_1e-16_ohm_m2": {"along a": 12.5, "along b": 43.8, "along c": 10.2, "mean": 14.9}, "mean_speed_1e5_m_s": 6.62, "ballistic_conductance_1e15_S_m2": {"(001)": 0.638, "(100)": 0.557, "(010)": 0.258, "(110)": 0.546, "(101)": 0.594, "(011)": 0.624, "(111)": 0.586}}, "HSE06": {"rho_lambda_1e-16_ohm_m2": {"along a": 12.6, "along b": 43.1, "along c": 10.2, "mean": 14.9}, "mean_speed_1e5_m_s": 7.76, "ballistic_conductance_1e15_S_m2": {"(001)": 0.641, "(100)": 0.555, "(010)": 0.259, "(110)": 0.544, "(101)": 0.595, "(011)": 0.626, "(111)": 0.587}}, "r²SCAN with spin–orbit coupling": {"rho_lambda_1e-16_ohm_m2": {"along a": 12.5, "along b": 45.2, "along c": 10.3, "mean": 15.0}, "mean_speed_1e5_m_s": 6.35, "ballistic_conductance_1e15_S_m2": {"(001)": 0.633, "(100)": 0.557, "(010)": 0.252, "(110)": 0.545, "(101)": 0.59, "(011)": 0.619, "(111)": 0.582}}}, "at_0_K": {"Hall_coefficient_1e-10_m3_C": {"r²SCAN": {"equal_mean_free_paths": {"field along a": 4.02, "field along b": -0.433, "field along c": 0.583, "mean": 1.39}, "equal_relaxation_times": {"field along a": 4.19, "field along b": 0.189, "field along c": 1.79, "mean": 2.06}}}, "largest_change_of_a_component_with_finer_meshes_and_sheets_in_r²SCAN": {"equal_mean_free_paths": {"1e-10_m3_C": 0.11, "percent_of_the_largest_component": 2.7}, "equal_relaxation_times": {"1e-10_m3_C": 0.018, "percent_of_the_largest_component": 0.4}}}, "second_code": {"method": "VASP 6.6.1's PBEsol bands on the same structure, interpolated by BoltzTraP2 and summed at 295 K by our own code. That interpolation converges slowly where bands cross, so its values on a coarser mesh are given too.", "Hall_coefficient_1e-10_m3_C_from_5544_distinct_k_points": {"equal_mean_free_paths": {"field along a": 3.22, "field along b": -0.621, "field along c": 1.93, "mean": 1.51}, "equal_relaxation_times": {"field along a": 3.31, "field along b": -0.103, "field along c": 1.46, "mean": 1.55}}, "Hall_coefficient_1e-10_m3_C_from_2304_distinct_k_points": {"equal_mean_free_paths": {"field along a": 2.73, "field along b": -0.545, "field along c": 2.39, "mean": 1.53}, "equal_relaxation_times": {"field along a": 2.86, "field along b": -0.106, "field along c": 1.5, "mean": 1.42}}, "largest_difference_from_dft's_PBEsol_as_percent_of_its_largest_component": {"equal_mean_free_paths": 21.0, "equal_relaxation_times": 19.0}}, "copper_calculated_likewise": {"Hall_coefficient_at_295_K_1e-10_m3_C": {"with_the_phonons'_scattering": {"r²SCAN": -0.399, "PBEsol": -0.389, "RPBE": -0.477}, "equal_mean_free_paths": {"r²SCAN": -0.357, "PBEsol": -0.358, "LAK": -0.35, "HSE06": -0.375}, "equal_relaxation_times": {"r²SCAN": -0.452, "PBEsol": -0.453, "LAK": -0.444, "HSE06": -0.472}}, "transverse_magnetoresistance_at_100_T_nm_percent": {"r²SCAN": 0.027, "PBEsol": 0.027, "LAK": 0.027, "HSE06": 0.028}}, "structure_in_r²SCAN": {"conventional_cell": {"lengths_A": [4.4023, 17.2621, 4.3569], "angles_deg": [90.0, 90.0, 90.0]}, "primitive_vectors_A": [[2.2011, -8.6311, 0.0], [2.2011, 8.6311, 0.0], [0.0, 0.0, 4.3569]], "fractional_sites": [["La", 0.8918, 0.1082, 0.25], ["La", 0.1082, 0.8918, 0.75], ["Rh", 0.6811, 0.3189, 0.25], ["Rh", 0.3189, 0.6811, 0.75], ["Ge", 0.5413, 0.4587, 0.25], ["Ge", 0.4587, 0.5413, 0.75], ["Ge", 0.25, 0.75, 0.25], ["Ge", 0.75, 0.25, 0.75]]}, "notes_on_the_results": {"doubts": ["In HSE06 the program warned of a possible lower state, with a gap or unpaired spins, though true metals can get that warning too. None was searched for.", "For a field along at least one axis, the Hall coefficient's sign depends on the scattering.", "In r²SCAN its ρλ differs 4.2-fold between directions, so a polycrystal's Hall coefficient can lie far from this mean."]}, "run_times": ["r²SCAN relaxation of the crystal, with a search for lower electronic states, in our DFT code (8 atoms): 424 s on 32 vCPUs (Intel Xeon).", "r²SCAN Fermi sheets at 295 K, with their orbits in a magnetic field, in our DFT code (8 atoms): 365 s on 16 vCPUs (Intel Xeon).", "r²SCAN Fermi sheets at 0 K, with their orbits in a magnetic field, in our DFT code, 2 runs (8 atoms): 60 to 254 s each on 16 vCPUs (Intel Xeon).", "PBEsol Fermi sheets at 295 K, with their orbits in a magnetic field, in our DFT code, in which at least one calculation stopped for want of memory: 162 s on 16 vCPUs (AMD EPYC).", "PBEsol Fermi sheets at 295 K, with their orbits in a magnetic field, in our DFT code (8 atoms): 101 s on 16 vCPUs (Intel Xeon).", "LAK Fermi sheets at 295 K, with their orbits in a magnetic field, in our DFT code, in which at least one calculation stopped for want of memory: 145 s on 16 vCPUs (AMD EPYC).", "LAK Fermi sheets at 295 K, with their orbits in a magnetic field, in our DFT code (8 atoms): 144 s on 16 vCPUs (Intel Xeon).", "HSE06 Fermi sheets at 295 K, with their orbits in a magnetic field, in our DFT code (8 atoms): 496 s on 16 vCPUs (Intel Xeon).", "r²SCAN with spin–orbit coupling Fermi sheets at 295 K, with their orbits in a magnetic field, in our DFT code, in which at least one calculation stopped for want of memory: 356 s on 16 vCPUs (Intel Xeon).", "r²SCAN with spin–orbit coupling Fermi sheets at 295 K, with their orbits in a magnetic field, in our DFT code (8 atoms): 184 s on 16 vCPUs (Intel Xeon).", "PBEsol Fermi sheets at 295 K, for the sum over their triangles, in our DFT code (8 atoms): 87 s on 16 vCPUs (Intel Xeon).", "LAK Fermi sheets at 295 K, for the sum over their triangles, in our DFT code (8 atoms): 136 s on 16 vCPUs (Intel Xeon).", "r²SCAN with spin–orbit coupling Fermi sheets at 295 K, for the sum over their triangles, in our DFT code (8 atoms): 120 s on 16 vCPUs (AMD EPYC)."]}